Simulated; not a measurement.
{"formula": "BaPdCuSb2", "space_group": "P4/nmm", "property": "optical response and colour of a metal", "method": {"name": "r²SCAN", "program": "dft", "known_error": "In our tests on 21 metals, its reflectance near 633 nm missed the measured one by 4 percentage points in the median, but by 19 to 28 in copper, TiN and AuAl₂, and in an earlier test by 38 in VN."}, "notes": ["The spectrum is that of independent particles, without local fields or spin–orbit coupling. The free electrons' damping isn't calculated, but taken as 0.1 eV. The transitions between bands are smeared by 0.1 eV, and their lifetimes, which would smooth peaks and dips, are left out.", "A reflectance is a flat surface's at normal incidence, and the colour is that of its mirror reflection in daylight. They and ε are means over polarisations. The film is free-standing and has that mean ε, and the sunlight is AM1.5G. The sphere is far smaller than the wavelength, and a value for a range is a mean over photon energy. The dip is the lowest clear local minimum from 390 to 750 nm, and its place is only rough.", "r²SCAN puts the filled d bands of Cu too high, so any transitions from them begin too low, in a true metal by some tenths of an eV.", "The lowest plasmon is taken as the first energy at which ε₁ rises through zero with an ε₂ under 2, or under 5 if that zero is sharp. The strongest peak of energy loss can lie far higher. Over 8 eV ε₁ often grazes zero, so the plasmon can be many eV wide, and another zero could have counted. Its energy hasn't been tested against measurement."], "values": {"unscreened_plasma_energy_of_free_electrons_eV": 3.95, "least_unscreened_plasma_energy_over_polarisations_eV": 2.77, "polarisation_of_plasmon_and_onset": "across c", "lowest_plasmon_eV": 12.01, "interband_onset_eV": null, "reflectance_percent": {"450 nm": 39, "550 nm": 31, "633 nm": 31, "650 nm": 33}, "permittivity_at_633_nm": {"ε1": 1.3, "ε2": 6.4}, "dip_in_reflectance": {"wavelength_nm": 550, "reflectance_percent": 31}, "interband_ε2": {"0.5 eV": 53, "0.75 eV": 35, "1 eV": 19, "1.25 eV": 14, "1.5 eV": 8.2, "2 eV": 6.4, "3 eV": 12, "5 eV": 7.8}, "colour_CIELAB": {"L*": 63, "a*": 3, "b*": -9, "C*": 9}, "sunlight_absorbed_by_an_opaque_piece_percent": 49, "daylight_through_a_10_nm_film_percent": 51, "width_of_hyperbolic_range_eV": 0.0, "absorption_of_a_small_sphere_in_water_um2_per_um3": {"400 to 700 nm": 17, "700 to 1350 nm": 12}, "mean_interband_ε2_from_800_to_2500_nm": 24}, "structure": {"origin_choice": 2, "cell": {"a": 4.717, "c": 10.867}, "sites": [["Ba", "2c", 0.25, 0.25, 0.241], ["Pd", "2c", 0.25, 0.25, 0.6236], ["Cu", "2a", 0.75, 0.25, 0], ["Sb", "2b", 0.75, 0.25, 0.5], ["Sb", "2c", 0.25, 0.25, 0.8766]], "relaxed_in": "r²SCAN", "starting_structure": "a calculated one from the Open Quantum Materials Database"}, "ground_state": {"method": "r²SCAN", "program": "dft", "energy_above_hull_meV_per_atom": 10, "magnetic_order": "none"}, "notes_on_the_results": {"notes": ["The free electrons' plasma energy is 3.95 eV (4.4 across c and 2.8 along c). The plasmon is given for light polarised across c, where the crystal conducts best. That polarisation's ε₁ first rises through zero at 1.93 eV, but with an ε₂ of 7.5 that is too damped to count as a plasmon. The lowest zero that is sharp, or has little loss, is the plasmon at 12.01 eV.", "Up to 8 eV, the mean ε₂ of the transitions between bands has a local peak of 13 at 3.2 eV. For light polarised across c, the ε₂ of the transitions between bands is already over 1 at 0.3 eV, the lowest energy that is looked at, so no onset is given. A clear window, in which it stays under 1 just above the plasmon, is looked for only where the plasmon lies under 5 eV.", "At 633 nm, by axis, ε is 0.42 + 7.7i across c and 3.2 + 3.9i along c. Depending on the polarisation, it reflects 37% across c and 20% along c, a contrast of 17 points.", "Between 0.5 and 5 eV, a small sphere of it in water absorbs with its most prominent peak at 1.80 eV, where its cross-section for each volume is 23 μm² per μm³ and ε is −2.3 + 8.0i for the polarisation that absorbs most. By 5 eV that cross-section has risen further, to 60. The sphere's plasmon needs ε₁ near −3.5 and a small ε₂.", "From 3.26 eV to 3.59 eV, ε₁ is negative for one polarisation and positive for another, and that is the widest of several such stretches. But to count as hyperbolic it has to be larger in size than ε₂ in both, and no such range is 0.05 eV wide. Within that stretch it comes nearest at 3.40 eV, where ε is −0.87 + 10i across c and 3.3 + 12i along c."]}, "run_times": {"this_property": ["r²SCAN single point with independent-particle optics (10 atoms, 256 k-points, 128-point k-mesh for the optics, 166 bands, k·p interpolation between the k-points): 1.9 min on 4 vCPUs (AMD EPYC)."]}}